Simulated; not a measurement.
{"formula": "HfSnSi2O7", "space_group": "C2", "property": "infrared spectrum", "method": {"name": "r²SCAN, from the harmonic vibrations at Γ and the Born charges", "program": "dft", "known_error": "In our tests of r²SCAN on 200 measured infrared and Raman lines of 41 crystals, half of the frequencies were within 1.6% and nine in ten within 7%, soft ones worst, but no intensity was compared with a measurement."}, "notes": ["By symmetry, the optical modes are 14A + 16B, seen in both Raman and infrared spectra.", "Only a few kinds of bond are examined in naming a mode's motion, so it may also stretch others.", "The lines are at their harmonic, transverse frequencies. Stability away from Γ wasn't calculated. Intensities are areas, averaged over directions and for a mole of the formula as it's written. A relative one has the largest as 100. Brackets give the direction of the field that is absorbed. Only the main shares of the kinetic energy are given.", "The values leave out spin–orbit coupling.", "The remaining notes are on the crystal's structure and ground state.", "The gap in r²SCAN is typically 20 to 30% too narrow, by our tests."], "structure": {"cell": {"a": 7.013, "b": 8.667, "c": 4.661, "beta": 100.49}, "sites": [["Hf", "2a", 0, 0, 0], ["Sn", "2a", 0, 0.3931, 0], ["Si", "4c", 0.2111, 0.6812, 0.428], ["O", "2b", 0, 0.6268, 0.5], ["O", "4c", 0.1373, 0.1926, 0.2632], ["O", "4c", 0.1808, 0.8404, 0.2381], ["O", "4c", 0.2081, 0.0447, 0.7575]], "relaxed_in": "r²SCAN", "starting_structure": "a calculated one from the Open Quantum Materials Database"}, "values": {"infrared_active_lines": 30, "strongest_line_cm-1": 872, "its_intensity_km_per_mol": 2666, "total_intensity_km_per_mol": 11579, "highest_polar_longitudinal_frequency_cm-1": 1078, "lines": [{"frequency_cm-1": 45, "symmetry": "B (⊥ b)", "relative_intensity": 11, "raman_active": true, "kinetic_energy": "Sn 66%, O 22%"}, {"frequency_cm-1": 75, "symmetry": "B (⊥ b)", "relative_intensity": 2, "raman_active": true, "kinetic_energy": "Sn 47%, O 26%, Hf 25%"}, {"frequency_cm-1": 131, "symmetry": "B (⊥ b)", "relative_intensity": 3, "raman_active": true, "kinetic_energy": "O 70%, Sn 25%"}, {"frequency_cm-1": 141, "symmetry": "A (∥ b)", "relative_intensity": 0, "raman_active": true, "kinetic_energy": "Sn 47%, O 25%, Hf 23%"}, {"frequency_cm-1": 155, "symmetry": "A (∥ b)", "relative_intensity": 7, "raman_active": true, "kinetic_energy": "O 70%, Sn 21%"}, {"frequency_cm-1": 184, "symmetry": "A (∥ b)", "relative_intensity": 6, "raman_active": true, "kinetic_energy": "O 89%"}, {"frequency_cm-1": 192, "symmetry": "B (⊥ b)", "relative_intensity": 18, "raman_active": true, "kinetic_energy": "O 45%, Hf 30%, Si 21%"}, {"frequency_cm-1": 213, "symmetry": "A (∥ b)", "relative_intensity": 13, "raman_active": true, "kinetic_energy": "O 64%, Hf 29%"}, {"frequency_cm-1": 221, "symmetry": "B (⊥ b)", "relative_intensity": 8, "raman_active": true, "kinetic_energy": "O 81%", "motion": "turns Si₂O₇ groups"}, {"frequency_cm-1": 241, "symmetry": "B (⊥ b)", "relative_intensity": 18, "raman_active": true, "kinetic_energy": "O 58%, Hf 32%"}, {"frequency_cm-1": 295, "symmetry": "B (⊥ b)", "relative_intensity": 0, "raman_active": true, "kinetic_energy": "O 89%", "motion": "turns Si₂O₇ groups"}, {"frequency_cm-1": 302, "symmetry": "A (∥ b)", "relative_intensity": 12, "raman_active": true, "kinetic_energy": "O 88%", "motion": "bends Si₂O₇ groups"}, {"frequency_cm-1": 361, "symmetry": "A (∥ b)", "relative_intensity": 1, "raman_active": true, "kinetic_energy": "O 88%", "motion": "bends Si₂O₇ groups"}, {"frequency_cm-1": 368, "symmetry": "B (⊥ b)", "relative_intensity": 2, "raman_active": true, "kinetic_energy": "O 92%", "motion": "bends Si₂O₇ groups"}, {"frequency_cm-1": 401, "symmetry": "B (⊥ b)", "relative_intensity": 1, "raman_active": true, "kinetic_energy": "O 93%", "motion": "bends Si₂O₇ groups"}, {"frequency_cm-1": 412, "symmetry": "B (⊥ b)", "relative_intensity": 32, "raman_active": true, "kinetic_energy": "O 57%, Si 42%", "motion": "bends Si₂O₇ groups"}, {"frequency_cm-1": 419, "symmetry": "A (∥ b)", "relative_intensity": 0, "raman_active": true, "kinetic_energy": "O 97%", "motion": "bends Si₂O₇ groups"}, {"frequency_cm-1": 460, "symmetry": "A (∥ b)", "relative_intensity": 3, "raman_active": true, "kinetic_energy": "O 68%, Si 31%", "motion": "bends Si₂O₇ groups"}, {"frequency_cm-1": 486, "symmetry": "B (⊥ b)", "relative_intensity": 4, "raman_active": true, "kinetic_energy": "O 62%, Si 34%", "motion": "bends Si₂O₇ groups"}, {"frequency_cm-1": 520, "symmetry": "A (∥ b)", "relative_intensity": 0, "raman_active": true, "kinetic_energy": "O 77%, Si 22%", "motion": "bends Si₂O₇ groups"}, {"frequency_cm-1": 536, "symmetry": "A (∥ b)", "relative_intensity": 14, "raman_active": true, "kinetic_energy": "O 68%, Si 30%", "motion": "bends Si₂O₇ groups"}, {"frequency_cm-1": 546, "symmetry": "B (⊥ b)", "relative_intensity": 13, "raman_active": true, "kinetic_energy": "O 63%, Si 32%", "motion": "bends Si₂O₇ groups"}, {"frequency_cm-1": 663, "symmetry": "A (∥ b)", "relative_intensity": 5, "raman_active": true, "kinetic_energy": "Si 69%, O 31%", "motion": "stretches Si–O symmetrically"}, {"frequency_cm-1": 861, "symmetry": "B (⊥ b)", "relative_intensity": 23, "raman_active": true, "kinetic_energy": "O 85%, Si 15%", "motion": "stretches Si–O"}, {"frequency_cm-1": 872, "symmetry": "B (⊥ b)", "relative_intensity": 100, "raman_active": true, "kinetic_energy": "O 62%, Si 38%", "motion": "stretches Si–O antisymmetrically"}, {"frequency_cm-1": 882, "symmetry": "A (∥ b)", "relative_intensity": 60, "raman_active": true, "kinetic_energy": "O 67%, Si 33%", "motion": "stretches Si–O antisymmetrically"}, {"frequency_cm-1": 898, "symmetry": "B (⊥ b)", "relative_intensity": 30, "raman_active": true, "kinetic_energy": "O 60%, Si 40%", "motion": "stretches Si–O antisymmetrically"}, {"frequency_cm-1": 902, "symmetry": "A (∥ b)", "relative_intensity": 20, "raman_active": true, "kinetic_energy": "O 61%, Si 39%", "motion": "stretches Si–O antisymmetrically"}, {"frequency_cm-1": 968, "symmetry": "A (∥ b)", "relative_intensity": 0, "raman_active": true, "kinetic_energy": "O 83%, Si 17%", "motion": "stretches Si–O"}, {"frequency_cm-1": 1022, "symmetry": "B (⊥ b)", "relative_intensity": 27, "raman_active": true, "kinetic_energy": "O 86%", "motion": "stretches Si–O antisymmetrically"}]}, "ground_state": {"method": "r²SCAN", "program": "dft", "energy_above_hull_meV_per_atom": 97, "magnetic_order": "none"}, "notes_on_the_results": {"notes": ["The Born charges, as means over directions and each element's atoms, are 5.09 for Hf, 3.43 for Sn, 3.78 for Si and −2.30 for O. A line's dipole needn't follow from the mean Born charges, since their principal values run from 2.36 to 4.25 for Sn and from −3.66 to −1.12 for O."]}, "run_times": {"this_property": ["r²SCAN DFPT Γ-point phonons, permittivity and Born charges with their ground state (11 atoms, 75 k-points, further k-points of its own for the field's response): 23 s on 16 vCPUs (AMD EPYC)."]}}